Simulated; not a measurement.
{"formula": "YBiO3", "space_group": "C2/c", "property": "band gap", "method": {"name": "HSE06, without phonons or spin–orbit coupling, but for the values that name the coupling", "program": "dft", "known_error": "In our tests on 56 compounds of Tl, Pb or Bi, HSE06 without spin–orbit coupling missed the measured gap by 0.5 eV on average, and was usually too wide."}, "notes": ["The change that spin–orbit coupling makes to the gap is from HSE06 made self-consistent with it.", "In our tests on 16 gaps under 4 eV, HSE06 with the coupling was 0.2 eV narrower than measured on average, and it can be 1 eV narrower in an ionic crystal.", "Coordinates of k are in the reciprocal axes of the conventional cell."], "caution": "The crystal's structure or ground state is in some doubt; see the notes after the results.", "structure": {"cell": {"a": 10.43, "b": 6.217, "c": 10.649, "beta": 108.51}, "sites": [["Y", "4c", 0.25, 0.25, 0], ["Y", "4e", 0, 0.2505, 0.25], ["Bi", "8f", 0.1363, 0.1623, 0.6357], ["O", "8f", 0.0765, 0.1672, 0.0787], ["O", "8f", 0.1492, 0.0371, 0.8253], ["O", "8f", 0.1709, 0.4577, 0.367]], "relaxed_in": "r²SCAN", "starting_structure": "a guess, made by putting other elements into another crystal's structure, and relaxing or resizing it with learned potentials"}, "values": {"band_gap_eV": 4.23, "gap_type": "indirect", "valence_top_at": "zone-boundary point k = (0.5, 0.5, −0.5)", "conduction_bottom_at": "zone-boundary point k = (1, 0, 0)", "least_direct_gap_eV": 4.36, "least_direct_gap_at": "zone-boundary point k = (1, 0, 0)", "band_gap_with_spin_orbit_eV": 4.03, "least_direct_gap_with_spin_orbit_eV": 4.15}, "measured": ["Measured on YBiO3 (defective fluorite-type cubic, Fm-3m): smallest direct gap 3.6 eV (film, spectroscopic ellipsometry and optical transmission)."], "ground_state": {"method": "r²SCAN", "program": "dft", "energy_above_hull_meV_per_atom": 51, "band_gap_eV": 3.52, "band_gap_with_spin_orbit_eV": 3.31, "magnetic_order": "none"}, "notes_on_the_results": {"notes": ["The remaining notes are on the crystal's structure and ground state.", "Only estimates put some other structures of this formula higher, so one may still be lower. They rest on stored DFT results in the DFT code's r²SCAN+D4, shifted by a fit to the scale of the DFT code's r²SCAN. Only the shift depends on structures that a learned potential relaxed."]}, "run_times": {"this_property": ["HSE06 single point with band energies, 2 runs (20 atoms): 21 s (15 k-points, bands at 3 k-points) and 37 s (18 k-points, bands at 9 k-points) on 16 vCPUs (AMD EPYC).", "HSE06+SOC single point with band energies (20 atoms, 15 k-points, bands at 3 k-points): 87 s on 32 vCPUs (AMD EPYC).", "Together these used 62 vCPU-minutes."]}}